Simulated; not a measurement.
{"formula": "OsAs2", "space_group": "Pnnm", "property": "formation and cohesive energy", "units": {"formation energy": "eV per atom", "cohesive energy": "eV per atom"}, "notes": ["The measured volume is a single paper's, mostly at room temperature, and other papers' can differ from it by 1 or 2%.", "These energies are for 0 K, without zero-point motion, and without spin–orbit coupling unless their method names it.", "The starting structure is a measured one from the Crystallography Open Database, with 6 atoms in the primitive cell.", "A method without structure_from relaxed the crystal itself. Its time sums all of its runs on this crystal, with any search of magnetic orders. A method with structure_from starts from that ground state, whose runs its time leaves out, and so does one with relaxed_again_from, which then relaxes the crystal by its own method. Runs on elements and free atoms, which many crystals share, are mostly left out too. Machines differ, so like runs' times can differ severalfold. K-points are counted before symmetry."], "calculated": {"the local density approximation": [{"method": "LDA", "program": "our DFT code", "notes": ["Its PAW files were made for PBE, and in tests two programs' LDA formation energies typically differed by 0.01 eV per atom, and by 0.02 in oxides."], "values": {"formation energy": -0.252}, "volume_above_measured_percent": -1.7, "vCPU_hours": 0.064, "longest_run": "Our DFT code, LDA relaxation (6 atoms, 200 k-points, 7 steps): 7 s on 4 vCPUs (AMD EPYC)"}], "GGAs": [{"method": "AM05", "program": "VASP 6.6.1", "values": {"formation energy": -0.234}, "volume_above_measured_percent": -0.7}, {"method": "BLYP", "program": "our DFT code", "values": {"formation energy": -0.088}, "volume_above_measured_percent": 9.7, "vCPU_hours": 0.06, "longest_run": "Our DFT code, BLYP relaxation (6 atoms, 168 k-points, 7 steps): 8 s on 4 vCPUs (AMD EPYC)"}, {"method": "PBE", "program": "VASP 6.6.1", "values": {"formation energy": -0.204}, "volume_above_measured_percent": 3.6}, {"method": "PBE", "program": "our DFT code", "values": {"formation energy": -0.206}, "volume_above_measured_percent": 3.4, "vCPU_hours": 0.064, "longest_run": "Our DFT code, PBE single point with band energies (6 atoms, 224 k-points, bands at 206 k-points): 7 s on 4 vCPUs (AMD EPYC)"}, {"method": "PBEsol", "program": "our DFT code", "values": {"formation energy": -0.239}, "volume_above_measured_percent": -0.1, "vCPU_hours": 0.066, "longest_run": "Our DFT code, PBEsol single point with band energies (6 atoms, 224 k-points, bands at 228 k-points): 8 s on 4 vCPUs (AMD EPYC)"}, {"method": "PBEsol", "program": "VASP 6.6.1", "values": {"formation energy": -0.239}, "volume_above_measured_percent": 0.0}, {"method": "revPBE", "program": "our DFT code", "values": {"formation energy": -0.149}, "volume_above_measured_percent": 4.5, "vCPU_hours": 0.067, "longest_run": "Our DFT code, revPBE single point with band energies (6 atoms, 216 k-points, bands at 206 k-points): 8 s on 4 vCPUs (AMD EPYC)"}, {"method": "RPBE", "program": "our DFT code", "values": {"formation energy": -0.131}, "volume_above_measured_percent": 4.9, "vCPU_hours": 0.07, "longest_run": "Our DFT code, RPBE relaxation (6 atoms, 168 k-points, 8 steps): 8 s on 4 vCPUs (AMD EPYC)"}], "GGAs with dispersion forces": [{"method": "BEEF-vdW", "program": "VASP 6.6.1", "values": {"formation energy": -0.129}, "volume_above_measured_percent": 4.6}, {"method": "optB86b-vdW", "program": "VASP 6.6.1", "values": {"formation energy": -0.205}, "volume_above_measured_percent": 1.9}, {"method": "optB88-vdW", "program": "VASP 6.6.1", "values": {"formation energy": -0.189}, "volume_above_measured_percent": 4.1}, {"method": "PBE+D3", "program": "our DFT code", "values": {"formation energy": -0.244}, "volume_above_measured_percent": 0.4, "vCPU_hours": 0.054, "longest_run": "Our DFT code, PBE+D3 single point with band energies (6 atoms, 224 k-points, bands at 228 k-points): 7 s on 4 vCPUs (AMD EPYC)"}, {"method": "rev-vdW-DF2", "program": "VASP 6.6.1", "values": {"formation energy": -0.193}, "volume_above_measured_percent": 2.3}, {"method": "revPBE+D3", "program": "our DFT code", "values": {"formation energy": -0.269}, "volume_above_measured_percent": -1.1, "vCPU_hours": 0.058, "longest_run": "Our DFT code, revPBE+D3 relaxation (6 atoms, 168 k-points, 7 steps): 7 s on 4 vCPUs (AMD EPYC)"}, {"method": "rVV10", "program": "VASP 6.6.1", "values": {"formation energy": -0.127}, "volume_above_measured_percent": 7.2}, {"method": "vdW-DF-cx", "program": "VASP 6.6.1", "values": {"formation energy": -0.218}, "volume_above_measured_percent": 0.7}, {"method": "vdW-DF2", "program": "VASP 6.6.1", "values": {"formation energy": -0.04}, "volume_above_measured_percent": 14.3}, {"method": "vdW-DF3-opt2", "program": "VASP 6.6.1", "values": {"formation energy": -0.194}, "volume_above_measured_percent": 2.1}], "meta-GGAs": [{"method": "LAK", "program": "VASP 6.6.1", "values": {"formation energy": -0.207}, "volume_above_measured_percent": 4.5}, {"method": "MS2", "program": "VASP 6.6.1", "values": {"formation energy": -0.259}, "volume_above_measured_percent": -1.3}, {"method": "OFR2", "program": "VASP 6.6.1", "notes": ["In our tests this functional took one or more elements, which it isn't run on, to energies that seem too low by over 0.1 eV per atom. A compound could do the same."], "values": {"formation energy": -0.272}, "volume_above_measured_percent": 0.4}, {"method": "revTPSS", "program": "VASP 6.6.1", "notes": ["In our tests this functional took one or more elements, which it isn't run on, to energies that seem too low by over 0.1 eV per atom. A compound could do the same."], "values": {"formation energy": -0.209}, "volume_above_measured_percent": -0.2}, {"method": "r²SCAN", "program": "our DFT code", "values": {"formation energy": -0.282, "cohesive energy": 4.9}, "volume_above_measured_percent": 1.4, "vCPU_hours": 0.068, "longest_run": "Our DFT code, r²SCAN single point with band energies (6 atoms, 224 k-points, bands at 206 k-points): 9 s on 4 vCPUs (AMD EPYC)"}, {"method": "r²SCAN", "program": "VASP 6.6.1", "values": {"formation energy": -0.287, "cohesive energy": 4.87}, "volume_above_measured_percent": 1.5}, {"method": "r²SCAN", "program": "ABINIT 10.8.3", "values": {"formation energy": -0.296}, "volume_above_measured_percent": 1.5}, {"method": "r²SCAN+D3", "program": "our DFT code", "values": {"formation energy": -0.314}, "volume_above_measured_percent": 0.0, "vCPU_hours": 0.07, "longest_run": "Our DFT code, r²SCAN+D3 relaxation (6 atoms, 168 k-points, 7 steps): 9 s on 4 vCPUs (AMD EPYC)"}, {"method": "r²SCAN+D4", "program": "our DFT code", "values": {"formation energy": -0.31}, "volume_above_measured_percent": 0.5, "vCPU_hours": 0.06, "longest_run": "Our DFT code, r²SCAN+D4 single point with band energies (6 atoms, 224 k-points, bands at 228 k-points): 8 s on 4 vCPUs (AMD EPYC)"}, {"method": "r²SCAN+rVV10", "program": "our DFT code", "values": {"formation energy": -0.291, "cohesive energy": 5.2}, "volume_above_measured_percent": 0.5, "vCPU_hours": 0.12, "longest_run": "Our DFT code, r²SCAN+rVV10 single point with band energies (6 atoms, 224 k-points, bands at 228 k-points): 14 s on 16 vCPUs (AMD EPYC)"}, {"method": "r²SCAN-L", "program": "VASP 6.6.1", "notes": ["In our tests this functional took one or more elements, which it isn't run on, to energies that seem too low by over 0.1 eV per atom. A compound could do the same."], "values": {"formation energy": -0.215}, "volume_above_measured_percent": 3.3}, {"method": "SCAN", "program": "VASP 6.6.1", "values": {"formation energy": -0.282}, "volume_above_measured_percent": -0.3}, {"method": "r²SCAN+rVV10, corrected for spin–orbit coupling", "program": "our DFT code", "structure_from": "r²SCAN+rVV10", "spin_orbit_shift_from": {"formation energy": "r²SCAN+rVV10+SOC in our DFT code"}, "values": {"formation energy": -0.277}, "vCPU_hours": 0.01, "longest_run": "Our DFT code, r²SCAN+rVV10+SOC single point with band energies (6 atoms, 108 k-points, bands at 17 k-points): 9 s on 4 vCPUs (AMD EPYC)"}, {"method": "r²SCAN, corrected for spin–orbit coupling", "program": "our DFT code", "structure_from": "r²SCAN", "spin_orbit_shift_from": {"formation energy": "r²SCAN+SOC in our DFT code"}, "values": {"formation energy": -0.269}, "vCPU_hours": 0.0089, "longest_run": "Our DFT code, r²SCAN+SOC single point with band energies (6 atoms, 108 k-points, bands at 17 k-points): 8 s on 4 vCPUs (AMD EPYC)"}], "hybrid functionals": [{"method": "B3LYP", "program": "our DFT code", "values": {"formation energy": -0.243}, "volume_above_measured_percent": 5.0, "vCPU_hours": 0.62, "longest_run": "Our DFT code, B3LYP relaxation (6 atoms, 72 k-points, 7 steps): 30 s on 16 vCPUs (AMD EPYC)"}, {"method": "HSE06", "program": "our DFT code", "values": {"formation energy": -0.373}, "volume_above_measured_percent": -0.3, "vCPU_hours": 0.83, "longest_run": "Our DFT code, HSE06 single point (6 atoms, 72 k-points, spin-polarised): 62 s on 16 vCPUs (AMD EPYC)"}, {"method": "HSE06", "program": "VASP 6.6.1", "values": {"formation energy": -0.375}, "volume_above_measured_percent": -0.3}, {"method": "HSE06+D3", "program": "our DFT code", "values": {"formation energy": -0.429}, "volume_above_measured_percent": -3.6, "vCPU_hours": 0.73, "longest_run": "Our DFT code, HSE06+D3 single point (6 atoms, 72 k-points, spin-polarised): 62 s on 16 vCPUs (AMD EPYC)"}, {"method": "HSEsol", "program": "our DFT code", "values": {"formation energy": -0.416}, "volume_above_measured_percent": -2.2, "vCPU_hours": 1.8, "longest_run": "Our DFT code, HSEsol relaxation (6 atoms, 72 k-points, 6 steps): 2.1 min on 16 vCPUs (Intel Xeon)"}, {"method": "PBE0", "program": "our DFT code", "values": {"formation energy": -0.389}, "volume_above_measured_percent": -0.3, "vCPU_hours": 0.76, "longest_run": "Our DFT code, PBE0 single point (6 atoms, 72 k-points, spin-polarised): 43 s on 16 vCPUs (AMD EPYC)"}, {"method": "r²SCAN0", "program": "our DFT code", "values": {"formation energy": -0.437}, "volume_above_measured_percent": -1.2, "vCPU_hours": 1.1, "longest_run": "Our DFT code, r²SCAN0 single point (6 atoms, 72 k-points, spin-polarised): 1.7 min on 16 vCPUs (AMD EPYC)"}, {"method": "r²SCANh", "program": "our DFT code", "values": {"formation energy": -0.341}, "volume_above_measured_percent": 0.3, "vCPU_hours": 0.92, "longest_run": "Our DFT code, r²SCANh single point (6 atoms, 72 k-points, spin-polarised): 72 s on 16 vCPUs (Intel Xeon)"}, {"method": "HSE06, corrected for spin–orbit coupling", "program": "our DFT code", "structure_from": "HSE06", "spin_orbit_shift_from": {"formation energy": "r²SCAN+SOC in our DFT code"}, "values": {"formation energy": -0.359}, "vCPU_hours": 0.21, "longest_run": "Our DFT code, HSE06+SOC single point with band energies (6 atoms, 32 k-points, bands at 3 k-points): 45 s on 16 vCPUs (AMD EPYC)"}]}, "notes_on_the_results": {"notes_on_several_methods": [{"methods": ["r²SCAN", "r²SCAN, corrected for spin–orbit coupling"], "note": "Its formation energy is from hcp Os (space group P6_3/mmc) and black As (space group Cmce, not its usual form)."}]}}